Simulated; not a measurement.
{"formula": "Ca3PtSn3Bi2", "space_group": "P-62m", "property": "plasma frequency and Fermi velocity", "method": {"name": "r²SCAN+rVV10", "program": "The DFT code and BoltzTraP2 26.3.1", "known_error": "In our tests on 28 metals, its plasma frequencies missed the measured ones by 13% in the median and were mostly too high, most of all in the magnets Fe and FeSn, at 1.7 and 2.6 times the measured."}, "notes": ["BoltzTraP2 interpolated the bands from 209 irreducible k-points. The sums over the Fermi surface are at 300 K, without spin–orbit coupling. The plasma frequency is Drude's, unscreened. All electrons are taken to have one mean free path λ, which isn't calculated. Correlations that make electrons heavier are left out."], "values": {"plasma_frequency_eV": 3.86, "rms_fermi_velocity_1e5_m_per_s": 6.39, "resistivity_times_mean_free_path_1e-16_ohm_m2": 22.7, "lowest_plasma_frequency_eV": 3.08, "highest_plasma_frequency_eV": 4.2, "resistivity_times_mean_free_path_along_best_axis_1e-16_ohm_m2": 19.9, "resistivity_times_mean_free_path_along_worst_axis_1e-16_ohm_m2": 31.2}, "structure": {"cell": {"a": 8.09, "c": 4.359}, "sites": [["Ca", "3f", 0.3825, 0, 0], ["Pt", "1a", 0, 0, 0], ["Sn", "3g", 0.7754, 0, 0.5], ["Bi", "2d", "1/3", "2/3", 0.5]], "relaxed_in": "r²SCAN+rVV10", "starting_structure": "a calculated one from the Alexandria database"}, "ground_state": {"method": "r²SCAN+rVV10", "program": "dft", "energy_above_hull_meV_per_atom": 71, "magnetic_order": "none"}, "notes_on_the_results": {"notes": ["The plasma frequency is 4.20 eV in the ab plane and 3.08 along c, with a root mean square of 3.86. On their own k-mesh, these sums have 0.38 states per eV and atom at the Fermi level.", "The resistivity times λ is 19.9 × 10⁻¹⁶ Ω m² in the ab plane and 31.2 along c, with a harmonic mean of 22.7."]}, "run_times": {"this_property": ["r²SCAN+rVV10 single point with band energies (9 atoms, 225 k-points, bands at 42 k-points): 31 s on 4 vCPUs (AMD EPYC).", "r²SCAN+rVV10 single point with band energies, 4 runs (9 atoms, 225 k-points): from 11 s (bands at 80 k-points) to 26 s (bands at 320 k-points) on 16 vCPUs (AMD EPYC), summing to 76 s.", "BoltzTraP2, band interpolation and Boltzmann transport, 3 runs (9 atoms, 6 bands): from 5 s (42 irreducible k-points) to 8 s (209 irreducible k-points) on 4 vCPUs (AMD EPYC), summing to 20 s.", "Together these used 24 vCPU-minutes."]}}